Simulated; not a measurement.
{"formula": "C15H18ClNO", "space_group": "P-1", "property": "electric field gradients and quadrupole couplings", "method": {"name": "r²SCAN+rVV10", "program": "dft", "known_error": "In our tests on 74 crystals, 83 quadrupole couplings of various elements lay typically 10% from the measured ones, and within 25% four times in five, though small ones can be far off."}, "notes": ["The gradients are for atoms at rest. Vzz is the tensor's principal value of largest size. A coupling is the size of eQVzz/h, for the isotope's tabulated quadrupole moment Q (Stone, IAEA, INDC(NDS)-0833, 2021). A site's number counts its element's sites in the structure's order.", "Our tests had no ²H, and no ¹⁴N in a molecule. Where water or a CH₃, NH₃ or NH₄ group turns, a measured coupling is an average, and can be far smaller.", "The remaining notes are on the crystal's structure and ground state.", "In a crystal of molecules, the gap in r²SCAN+rVV10 was typically 35 to 45% narrower than by G₀W₀ in our tests."], "caution": "Some of these results are doubtful; see the notes after them.", "values": {"sites": {"C1": {"Vzz_1e21_V_per_m2": 0.48, "asymmetry": 0.48}, "C2": {"Vzz_1e21_V_per_m2": -1.52, "asymmetry": 0.91}, "C3": {"Vzz_1e21_V_per_m2": 2.65, "asymmetry": 0.33}, "C4": {"Vzz_1e21_V_per_m2": -2.2, "asymmetry": 0.32}, "C5": {"Vzz_1e21_V_per_m2": 3.45, "asymmetry": 0.94}, "C6": {"Vzz_1e21_V_per_m2": 3.03, "asymmetry": 0.53}, "C7": {"Vzz_1e21_V_per_m2": 2.2, "asymmetry": 0.35}, "C8": {"Vzz_1e21_V_per_m2": 2.6, "asymmetry": 0.21}, "C9": {"Vzz_1e21_V_per_m2": 3.84, "asymmetry": 0.18}, "C10": {"Vzz_1e21_V_per_m2": 2.25, "asymmetry": 0.09}, "C11": {"Vzz_1e21_V_per_m2": 0.97, "asymmetry": 0.77}, "C12": {"Vzz_1e21_V_per_m2": 2.44, "asymmetry": 0.2}, "C13": {"Vzz_1e21_V_per_m2": 0.84, "asymmetry": 0.93}, "C14": {"Vzz_1e21_V_per_m2": 0.51, "asymmetry": 0.54}, "C15": {"Vzz_1e21_V_per_m2": 1.03, "asymmetry": 0.65}, "H1": {"Vzz_1e21_V_per_m2": 2.73, "asymmetry": 0.03, "isotope": "2H", "quadrupole_coupling_size_MHz": 0.189, "highest_NQR_line_MHz": 0.143}, "H2": {"Vzz_1e21_V_per_m2": 2.71, "asymmetry": 0.03, "isotope": "2H", "quadrupole_coupling_size_MHz": 0.187, "highest_NQR_line_MHz": 0.142}, "H3": {"Vzz_1e21_V_per_m2": 2.84, "asymmetry": 0.03, "isotope": "2H", "quadrupole_coupling_size_MHz": 0.196, "highest_NQR_line_MHz": 0.149}, "H4": {"Vzz_1e21_V_per_m2": 2.85, "asymmetry": 0.1, "isotope": "2H", "quadrupole_coupling_size_MHz": 0.197, "highest_NQR_line_MHz": 0.153}, "H5": {"Vzz_1e21_V_per_m2": 2.79, "asymmetry": 0.02, "isotope": "2H", "quadrupole_coupling_size_MHz": 0.193, "highest_NQR_line_MHz": 0.146}, "H6": {"Vzz_1e21_V_per_m2": 2.92, "asymmetry": 0.09, "isotope": "2H", "quadrupole_coupling_size_MHz": 0.202, "highest_NQR_line_MHz": 0.156}, "H7": {"Vzz_1e21_V_per_m2": 2.74, "asymmetry": 0.05, "isotope": "2H", "quadrupole_coupling_size_MHz": 0.189, "highest_NQR_line_MHz": 0.144}, "H8": {"Vzz_1e21_V_per_m2": 2.72, "asymmetry": 0.03, "isotope": "2H", "quadrupole_coupling_size_MHz": 0.188, "highest_NQR_line_MHz": 0.142}, "H9": {"Vzz_1e21_V_per_m2": 2.79, "asymmetry": 0.02, "isotope": "2H", "quadrupole_coupling_size_MHz": 0.193, "highest_NQR_line_MHz": 0.146}, "H10": {"Vzz_1e21_V_per_m2": 2.67, "asymmetry": 0.02, "isotope": "2H", "quadrupole_coupling_size_MHz": 0.185, "highest_NQR_line_MHz": 0.14}, "H11": {"Vzz_1e21_V_per_m2": 2.84, "asymmetry": 0.03, "isotope": "2H", "quadrupole_coupling_size_MHz": 0.196, "highest_NQR_line_MHz": 0.149}, "H12": {"Vzz_1e21_V_per_m2": 2.8, "asymmetry": 0.03, "isotope": "2H", "quadrupole_coupling_size_MHz": 0.193, "highest_NQR_line_MHz": 0.146}, "H13": {"Vzz_1e21_V_per_m2": 2.68, "asymmetry": 0.01, "isotope": "2H", "quadrupole_coupling_size_MHz": 0.185, "highest_NQR_line_MHz": 0.14}, "H14": {"Vzz_1e21_V_per_m2": 2.93, "asymmetry": 0.08, "isotope": "2H", "quadrupole_coupling_size_MHz": 0.202, "highest_NQR_line_MHz": 0.156}, "H15": {"Vzz_1e21_V_per_m2": 2.77, "asymmetry": 0.03, "isotope": "2H", "quadrupole_coupling_size_MHz": 0.192, "highest_NQR_line_MHz": 0.145}, "H16": {"Vzz_1e21_V_per_m2": 2.81, "asymmetry": 0.04, "isotope": "2H", "quadrupole_coupling_size_MHz": 0.195, "highest_NQR_line_MHz": 0.148}, "H17": {"Vzz_1e21_V_per_m2": 2.66, "asymmetry": 0.02, "isotope": "2H", "quadrupole_coupling_size_MHz": 0.183, "highest_NQR_line_MHz": 0.139}, "H18": {"Vzz_1e21_V_per_m2": 2.81, "asymmetry": 0.03, "isotope": "2H", "quadrupole_coupling_size_MHz": 0.194, "highest_NQR_line_MHz": 0.147}, "O": {"Vzz_1e21_V_per_m2": -23.4, "asymmetry": 0.84, "isotope": "17O", "quadrupole_coupling_size_MHz": 14.5, "highest_NQR_line_MHz": 3.93}, "N": {"Vzz_1e21_V_per_m2": -13.7, "asymmetry": 0.68, "isotope": "14N", "quadrupole_coupling_size_MHz": 6.76, "highest_NQR_line_MHz": 6.21}, "Cl": {"Vzz_1e21_V_per_m2": 34.1, "asymmetry": 0.15, "Vzz_axis": "towards a neighbouring C", "isotope": "35Cl", "quadrupole_coupling_size_MHz": 67.3, "highest_NQR_line_MHz": 33.8}}}, "structure": {"cell": {"a": 5.232, "b": 9.199, "c": 13.427, "alpha": 94.31, "beta": 94.68, "gamma": 97.63}, "sites": [["C", "2i", -0.0006, 0.325, 0.0481], ["C", "2i", 0.0152, 0.7826, 0.1262], ["C", "2i", 0.039, 0.1146, 0.7896], ["C", "2i", 0.0616, 0.3123, 0.6756], ["C", "2i", 0.0827, 0.572, 0.6731], ["C", "2i", 0.0933, 0.2285, 0.9683], ["C", "2i", 0.1378, 0.4455, 0.3939], ["C", "2i", 0.1582, 0.7091, 0.3934], ["C", "2i", 0.153, 0.9746, 0.3772], ["C", "2i", 0.1876, 0.4535, 0.7111], ["C", "2i", 0.2094, 0.9752, 0.2671], ["C", "2i", 0.2567, 0.5864, 0.4266], ["C", "2i", 0.2807, 0.862, 0.4328], ["C", "2i", 0.3046, 0.1446, 1.0043], ["C", "2i", 0.4233, 0.4733, 0.7842], ["H", "2i", 0.0625, 0.7392, 0.8905], ["H", "2i", 0.1669, 0.0382, 0.816], ["H", "2i", 0.1627, 0.6224, 0.9808], ["H", "2i", 0.1685, 0.7167, 0.1435], ["H", "2i", 0.1542, 0.4108, 0.0817], ["H", "2i", 0.2096, 0.3493, 0.4211], ["H", "2i", 0.187, 0.0834, 0.4184], ["H", "2i", 0.2246, 0.0496, 0.0423], ["H", "2i", 0.2385, 0.0863, 0.243], ["H", "2i", 0.2574, 0.8786, 0.513], ["H", "2i", 0.4125, 0.1046, 0.9444], ["H", "2i", 0.3706, 0.4862, 0.8613], ["H", "2i", 0.3812, 0.923, 0.2543], ["H", "2i", 0.4273, 0.6022, 0.4798], ["H", "2i", 0.4418, 0.2136, 0.0599], ["H", "2i", 0.4439, 0.4297, 0.2287], ["H", "2i", 0.4883, 0.8756, 0.4246], ["H", "2i", 0.5212, 0.3762, 0.7771], ["O", "2i", 0.1248, 0.0724, 0.6283], ["N", "2i", 0.1736, 0.1873, 0.7085], ["Cl", "2i", 0.2388, 0.7515, 0.7049]], "relaxed_in": "r²SCAN+rVV10", "starting_structure": "a measured one from the Crystallography Open Database"}, "ground_state": {"method": "r²SCAN+rVV10", "program": "dft", "energy_above_hull_meV_per_atom": 235, "magnetic_order": "none"}, "notes_on_the_results": {"notes": ["By Löwdin's projections, Cl's p orbital along the axis of Vzz holds 1.29 electrons, and the two across it 1.94 each on average. These counts move charge from anions to cations, so they compare only between sites with like neighbours, and to about 0.03 electron. In our tests such counts followed large changes of a gradient, but not always those of about 10%.", "Where the asymmetry is near 1, Vzz's sign and axis say little."]}, "run_times": {"this_property": ["r²SCAN+rVV10 single point with electric field gradients (72 atoms, 72 k-points): 82 s on 16 vCPUs (Intel Xeon).", "r²SCAN+rVV10 single point (72 atoms, 72 k-points): 79 s on 16 vCPUs (Intel Xeon).", "Together these used 43 vCPU-minutes."]}}